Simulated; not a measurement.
{"what": "One Ar atom of 25 eV hits Si₀.₅Ge₀.₅(100)-(2×1), with one H on each dimer atom, after adding 4.9 HF per nm², along the normal, as an ion from a plasma would", "aimed_at": "a point 0.1 Å from the highest Si atom", "series": "Other records change one of the energy, the projectile, the angle, the aim and the surface.", "method": "Born–Oppenheimer dynamics on r²SCAN forces from plane-wave PAW DFT in VASP, at a cutoff of 400 eV, with the PAW files Si_GW, Ge_d, H_GW, F_GW_new and Ar_GW, the Γ point, Gaussian smearing of 0.08 eV and no dipole correction. Our script moved the atoms by velocity Verlet, with a varying time step. The slab was relaxed in r²SCAN, to forces of 0.03 eV/Å, and starts at rest, with no thermal or zero-point motion. The Ar arrives as a neutral atom with 25 eV far from the surface, and stands for an ion that has been neutralised on its way in. The atoms at the slab's back are on weak springs, with friction and a mass of at least 16 daltons, so that they take up the shock as a deep solid would. Atoms over 6.3 Å to the side of the first contact have a weaker friction, which takes up what would have spread sideways, unless the projectile has touched them or they're off their sites. Spin-polarised states are tried as atoms come loose. They're also tried every 70 steps while a bond is broken. From 13 fs on, up to 32 more trials come every four steps while a recoil of B, C, N, O, S, Se, Mo or W that has been torn from its bonds has no moment, or has come back with a high spin (when a lower one is tried), and up to 20 of them every ten steps while a bond is broken and there's no spin. A torn recoil counts as loose. If a trial's state is lower, and the atom or group that gains the moment is loose, that gets the difference back as motion, having been pulled back by too high a state. Otherwise the difference is lost. Whatever comes clear of the slab is taken out of the cell, and its energy is corrected for the rest of its way by calculating it and the slab apart. The run ends 60 fs after the last atom had 1 eV or was on its way out, or at a limit of time or steps. It goes on for up to 510 fs after the hardest collision while a halogen, or a projectile heavier than He, is driven in and most of the energy is potential, since it may then rebound. If a bond has changed, an atom other than H is over 2 Å from its place, or the slab has gained or lost an atom, it's then relaxed with its back held, which is a sudden quench. But this flight was stopped early, at 228 fs, and wasn't relaxed, so its greatest and closest values are those up to then.", "surface": "The slab was cut from the bulk crystal, with 7 atomic layers and an H-capped back. The lowest 2 layers and their H are held. The alloy is one random arrangement, with each layer half Ge and every dimer Si–Ge, whereas Ge gathers at a real face. The modified layer is the lowest of 8,206 structures that a search on learned potentials tried, of which r²SCAN+rVV10 in our DFT code relaxed and ranked the best. It needn't be the form that a plasma leaves. For this impact it was repeated sideways, to 2 times the area. The cell is Ge₅₆Si₅₆F₁₂H₆₀, over 245 Å², and 13.0 Å thick. Here only 64 atoms count as its back, and the rest are free. Before the impact, as judged by distance, 12 of the cell's 12 F atoms are already bonded to the host (as 4 SiF₃).", "known_errors": "This is one trajectory, and no yield or mean. The first collision changes smoothly with the aim and the energy, but what leaves and what damage stays can change wholly with a shift of a few tenths of an Å, as a real surface's vibrations would bring. The surface is undamaged, where one under a plasma is soon disordered. The electrons stay in their ground state, so an ion's neutralisation energy and any heating of the electrons are left out. Along the part of its path that lies no more than 1 Å outside the slab, Lindhard and Scharff's formula puts the projectile's loss to them at 1.1 eV (4% of its energy), which is only a rough guide for so slow an atom. The usual cells' sizes and frictions were tested with the learned potential NEP89 and a ZBL repulsion, on 780 impacts of Ar at 25 to 75 eV on 13 surfaces, against cells of about 800 to 1,500 atoms, which for the amorphous ones were wider but no deeper. The projectile's fate was the same in 97%, and the energy that it kept differed by a mean 0.4% of the impact's. Where either cell lost an atom off its top, both lost as many in about 70%. The counts of broken bonds differed by 28% of their mean. This sort of impact hasn't been checked against measurements.", "doubts": ["Some of these results are doubtful; see the notes after them."], "depths": "Depths count down from the host's top, which is the highest atom of its own elements in the slab at rest, outside any loose molecule, and are negative above that. Bonds are judged by distance.", "first_atoms_near_the_line_of_flight_in_r²SCAN": [{"atom": "F", "depth_Å": -1.44, "off_the_line_by_Å": 0.75, "bonded_to": "1 Si", "its_shortest_bond_Å": 1.58, "Bader_charge_e": -0.83}, {"atom": "Si", "depth_Å": 0.0, "off_the_line_by_Å": 0.1, "bonded_to": "1 Ge and 3 F", "its_shortest_bond_Å": 1.58, "Bader_charge_e": 2.47}, {"atom": "F", "depth_Å": 0.3, "off_the_line_by_Å": 1.49, "bonded_to": "1 Si", "its_shortest_bond_Å": 1.59, "Bader_charge_e": -0.84}, {"atom": "F", "depth_Å": 1.03, "off_the_line_by_Å": 1.31, "bonded_to": "1 Si", "its_shortest_bond_Å": 1.59, "Bader_charge_e": -0.84}], "outcome_in_r²SCAN": "The Ar is reflected, and keeps 3.57 eV (14.3% of its energy). Nothing else leaves within 228 fs. Loose when it was stopped, with its fate open: F (0.7 Å beneath the host's top, hardly moving along the normal). The computing time ran out before the impact was over, so the slab wasn't relaxed.", "the_trajectory_in_r²SCAN": {"fs": 228, "steps": 173, "the_projectile's_greatest_depth_Å": -0.93, "its_closest_approaches_Å": {"F": 1.63, "Ge": 2.31, "H": 2.25, "Si": 2.07}, "falls_to_a_lower_electronic_state": ["0.06 eV at 80 fs"], "what_came_clear": [{"what": "Ar", "through": "the top", "clear_after_fs": 194, "kinetic_energy_far_away_eV": 3.57, "degrees_from_the_normal": 81, "turned_by_degrees": 99, "cost_of_the_rest_of_its_way_when_taken_out_eV": 0.03}], "greatest_kinetic_energy_of_one_of_the_slab's_atoms_eV": {"Si": {"in_the_trajectory": 4.91, "from_a_head-on_collision_of_two_free_atoms": 24.24}, "Ge": {"in_the_trajectory": 1.64, "from_a_head-on_collision_of_two_free_atoms": 22.89}, "F": {"in_the_trajectory": 11.11, "from_a_head-on_collision_of_two_free_atoms": 21.84}, "H": {"in_the_trajectory": 0.72, "from_a_head-on_collision_of_two_free_atoms": 2.4}}, "where_the_energy_is_at_the_end_eV": {"the_motion_of_all_that_left": 3.57, "the_motion_of_all_that_stayed": 7.21, "potential_energy": 13.29, "taken_up_by_friction": 1.12, "lost_in_changes_of_electronic_state": 0.06, "lost_by_the_total's_error": -0.25}, "some_steps": {"columns": ["fs", "the projectile's depth, Å", "its kinetic energy, eV", "its nearest atom, Å", "the slab's kinetic energy, eV", "the potential energy, eV"], "rows": [[1.2, -4.56, 25.01, "F 3.21", 0.0, -0.01], [7.1, -3.91, 24.86, "F 2.58", 0.0, 0.15], [13.0, -3.27, 23.15, "F 2.00", 0.07, 1.79], [20.4, -2.57, 13.41, "F 1.63", 4.06, 7.59], [29.7, -1.99, 8.38, "Si 2.19", 12.13, 4.5], [41.3, -1.45, 5.4, "Si 2.09", 12.34, 7.27], [56.2, -1.1, 3.17, "Ge 2.31", 13.12, 8.73], [87.7, -0.95, 3.48, "H 2.44", 9.89, 11.6], [117.7, -0.94, 3.46, "H 2.29", 7.13, 14.1], [162.5, -1.16, 3.54, "H 2.73", 6.27, 14.65], [191.8, -1.38, 3.6, "H 3.30", 6.11, 14.65]]}}, "the_hardest_collision": {"about": "The step with the greatest force on the projectile, before anything had left. Its potential energy counts from the slab at rest and the projectile far away, and is a single point in each method on r²SCAN's structures. ", "fs": 20.4, "depth_Å": -2.57, "nearest_atom": "F", "distance_Å": 1.63, "r²SCAN_force_eV_per_Å": 24.8, "the_projectile's_kinetic_energy_eV": 13.41, "potential_energy_eV": {"r²SCAN": 7.59, "r²SCAN+rVV10": 7.52, "PBEsol": 7.24, "RPBE": 7.94}, "the_methods'_spread": "0.70 eV, which is 3% of the impact's energy"}, "starting_structure": {"about": "36 atoms at and beneath the first contact, relaxed in r²SCAN. All places are in Cartesian Å, with x and y from the aim, and z from the host's top. The line of flight crosses x = y = 0 at z = 0.00.", "cell": [[11.067, 11.067, 0.0], [-11.067, 11.067, 0.0], [0.0, 0.0, 27.0]], "r²SCAN_gap_on_these_k-points_eV": 1.7, "atoms": ["F -0.75 0.05 1.44", "F 4.32 -3.61 0.72", "H 1.05 -2.97 0.53", "H 2.78 -1.19 0.47", "F 3.73 5.08 0.08", "Si -0.09 -0.03 0.00", "Ge 1.52 -1.72 -0.21", "F 0.56 1.38 -0.30", "Si 4.49 -4.69 -0.43", "H -4.96 -1.73 -0.79", "H 6.10 -1.73 -0.79", "F -1.29 -0.22 -1.03", "H 4.23 1.15 -1.03", "H -0.67 -4.83 -1.15", "H -0.67 6.24 -1.15", "H 0.91 4.60 -1.30", "H 2.59 2.93 -1.79", "H -2.28 -3.07 -1.83", "Si -4.83 -1.20 -2.18", "H -3.44 -0.71 -2.35", "Ge -1.32 -4.15 -2.36", "Si 1.60 3.86 -2.39", "Ge 4.66 0.63 -2.41", "Si 1.99 -2.21 -2.50", "Ge 3.75 -3.93 -2.55", "H -3.44 4.57 -2.67", "H -4.67 3.26 -2.79", "H -0.82 1.67 -2.81", "Ge 0.08 2.56 -3.68", "Ge 2.87 -0.34 -3.69", "Si 0.24 -3.08 -3.78", "H -1.90 -0.91 -4.11", "H -3.21 0.45 -4.36", "Ge 1.47 1.14 -5.07", "Si -1.13 -1.71 -5.10", "Ge 0.08 -0.23 -6.54"]}, "notes_on_the_results": {"doubts": ["The run reached its limit of computing time at 228 fs, while an atom was still fast or loose or might rebound, so more might yet have happened."]}, "run_times": ["r²SCAN relaxation in VASP, 2 runs (184 atoms): 2,725 to 3,705 s each on 32 vCPUs (AMD EPYC).", "single points of a free atom or molecule in VASP, in several spin states (r²SCAN) (1 atoms): 32 s on 16 vCPUs (AMD EPYC).", "a leg of a r²SCAN trajectory in VASP, 15 runs (185 atoms): 7,352 to 17,981 s each on 32 vCPUs (AMD EPYC, Intel Xeon).", "single points in VASP (r²SCAN, r²SCAN+rVV10, PBEsol, RPBE), 2 runs (184 to 185 atoms): 554 to 988 s each on 32 vCPUs (AMD EPYC, Intel Xeon).", "single points of a free atom or molecule in VASP, in several spin states (r²SCAN, r²SCAN+rVV10, PBEsol, RPBE) (1 atoms): 54 s on 16 vCPUs (AMD EPYC).", "r²SCAN single point in VASP, with Bader's charges by critic2 (184 atoms): 382 s on 32 vCPUs (Intel Xeon)."]}